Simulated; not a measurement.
{"material": "amorphous SiO₂/largely crystalline HfO₂ with an oxide layer of 75% Ti and 25% W", "family": "dipole layers between amorphous silica and largely crystalline hafnia", "design": {"dopant": "W", "codopant": "Ti", "share": 75}, "added_cations_1e14_per_cm2": {"Ti": 5.44, "W": 1.81}, "method": "Learned potentials made this structure. NEP89 quenched the two films, and PET-MAD relaxed them, and then, with every mass set to 25 u, melted the middle of the stack at 5000 K, held it at 3200 K for 4.5 ps, cooled it to 1400 K in 9 ps and then to 100 K, and relaxed it. r²SCAN at 500 eV (PAW, Γ point, dipole correction) then relaxed it for up to 12 steps, towards 0.12 eV/Å. Atoms tagged 0 stayed where the potentials put them, and those tagged 2 moved as one body. The undoped stacks' and crystalline oxides' values were calculated beforehand in the DFT code, with the same PAW files. A threshold shift is the vacuum step of a blank, which is the same stack with a layer of HfO₂, less this stack's.", "check_against_measurements": "This method missed its check: for six elements, differences between mean shifts were 0.32 V off, where 0.25 was allowed and predicting no change gives 0.44. That supports a large change's direction, and not its size. The other quantities are unchecked. Measured with Ti alone, in other stacks: about +0.25 V for 1 nm of its oxide (Maeng et al., Applied Physics Letters 96, 082905, 2010). No measured shift was compared for W.", "limits": "There is no silicon channel, gate metal or fixed charge, and the layer was put at the interface by hand. The potentials have no explicit long-range electrostatics. PET-MAD's energies favour large dipoles more than r²SCAN's do, so it probably exaggerates differences between layers. The slab's free faces can set its gap. The melt's height is fixed by an assumed volume for each oxide, which the added thickness mostly repeats.", "note": "This is one small glass. Its step scatters from glass to glass by 0.6 to 1.2 V, depending on the layer, so only the mean of many is a prediction. A state's shares are as the DFT code divides it among the atoms, and another division would give other shares.", "zero_of_the_shifts": "The blank only adds HfO₂ to HfO₂, which should shift nothing, yet its vacuum step lies 0.26 ± 0.05 V from that of the stack with no layer, for an unknown cause. So the zero of these shifts is unsure by about that much, and those from the blank were mostly more negative than the measured ones. This layer's mean shift is negative from the blank and positive from the stack with no layer, so the calculation doesn't show which way it moves a threshold.", "threshold_shift_of_all_cells_V": {"mean": -0.244, "standard_error": 0.078, "cells": 125, "mean_from_the_stack_with_no_layer": 0.011}, "r2SCAN": {"vacuum_step_hafnia_less_silica_eV": 0.355, "slab_gap_eV": 2.369, "highest_filled_state_shares": {"Si": 0.0, "O": 0.96, "Hf": 0.04, "Ti": 0.0, "W": 0.0}, "lowest_empty_state_shares": {"Si": 0.0, "O": 0.19, "Hf": 0.01, "Ti": 0.76, "W": 0.03}, "threshold_shift_V": -1.317, "largest_force_left_eV_per_angstrom": 0.115, "dopants": {"Ti": {"effective_coordination_number": 4.43, "oxygen_bond_angstrom": 1.881, "share_of_its_oxygens_on_Si": 0.25, "share_of_its_oxygens_on_Hf": 0.67}, "W": {"effective_coordination_number": 5.25, "oxygen_bond_angstrom": 1.878, "share_of_its_oxygens_on_Si": 0.18, "share_of_its_oxygens_on_Hf": 0.82}}, "Si_O_Si_bridges": 43, "oxygens_on_one_Si": 9, "O_O_bonds": 0}, "structure_from_the_learned_potentials": {"cell_angstrom": [10.5, 10.5, 29.0], "elements": "Si O Si O O Si Si O Si O O O O Si O Si O O O O Si O Si O O Si Si Si O O O O Si O O Si O O O Si O O O Si O Si O O O O O O O Si Si O O O O O O O Si Si Si O Si O O Si O O Hf Hf Hf Hf Hf O O O Hf Hf O Hf Hf O O O O O O Hf O O O O O O Hf Hf O Hf O O O O O O Hf O O O Hf O Hf O Hf Hf O O O O O Hf O Hf O O O O O Hf Hf O Hf Hf O O O O O O O O O O Ti O O W O O O O O W O O Ti Ti O O O Ti O O Ti O O Ti", "tags": "11110010100100000000010111100001010100101010001010110011000111111111001122212222211122112112121211111212111212122212112122121212122112212111212211111111111111111111111111", "positions_angstrom": [[6.854, 4.747, 8.954], [2.201, 1.54, 11.736], [1.032, 0.394, 11.809], [2.203, 7.512, 13.992], [0.617, 8.298, 5.719], [5.634, 7.336, 8.4], [3.954, 4.115, 10.082], [6.863, 6.361, 8.849], [9.601, 7.385, 14.045], [8.092, 10.269, 7.795], [0.619, 5.64, 5.855], [4.955, 8.03, 9.684], [3.835, 1.949, 5.229], [0.667, 4.243, 6.685], [4.625, 6.351, 7.574], [8.202, 0.136, 6.201], [4.425, 3.103, 7.47], [7.179, 9.641, 5.389], [0.771, 4.534, 8.283], [8.822, 2.155, 8.43], [4.677, 1.736, 8.309], [5.395, 4.377, 9.502], [8.435, 2.931, 7.063], [2.418, 8.716, 9.569], [1.19, 8.065, 16.942], [2.899, 8.764, 13.213], [3.752, 1.366, 11.309], [1.352, 7.004, 6.315], [7.817, 1.752, 6.078], [5.42, 7.312, 5.227], [9.778, 3.491, 6.363], [10.255, 8.204, 9.956], [3.579, 0.453, 5.872], [9.189, 2.983, 11.742], [2.006, 3.444, 6.252], [3.776, 8.834, 10.434], [9.753, 10.49, 5.72], [1.272, 7.04, 7.948], [3.632, 8.171, 11.889], [5.799, 8.831, 5.794], [4.132, 10.429, 10.644], [2.869, 7.014, 5.766], [0.77, 0.065, 10.25], [7.788, 0.97, 8.844], [6.238, 1.427, 8.633], [0.658, 9.84, 6.217], [7.752, 4.022, 10.026], [2.009, 0.063, 5.662], [1.161, 6.191, 10.504], [0.725, 9.852, 7.826], [8.169, 0.73, 10.398], [7.495, 1.137, 12.827], [3.978, 0.544, 7.45], [3.627, 3.347, 6.074], [10.303, 6.942, 11.016], [9.09, 2.278, 17.794], [5.976, 8.555, 7.387], [4.214, 4.76, 5.476], [7.401, 4.099, 7.586], [1.321, 2.87, 18.275], [10.207, 7.464, 12.536], [3.918, 2.307, 9.793], [8.444, 4.391, 11.411], [1.55, 5.757, 9.011], [8.714, 1.413, 11.802], [3.688, 4.184, 11.635], [0.884, 9.249, 9.337], [9.242, 5.738, 10.969], [4.566, 9.791, 5.311], [4.319, 6.324, 5.971], [10.08, 0.747, 12.39], [2.992, 5.044, 9.206], [6.912, 4.494, 22.241], [9.499, 2.741, 23.339], [4.249, 9.743, 23.332], [5.058, 1.483, 17.588], [9.502, 9.74, 23.337], [8.352, 0.994, 23.765], [5.503, 6.242, 21.756], [2.781, 6.243, 21.952], [1.665, 4.494, 22.243], [4.176, 6.738, 19.973], [4.356, 4.53, 19.547], [6.101, 4.929, 18.181], [9.498, 6.24, 23.339], [5.543, 4.496, 23.716], [5.071, 5.318, 13.824], [10.417, 4.359, 16.848], [0.293, 7.996, 23.705], [10.441, 6.433, 18.566], [5.952, 10.194, 17.694], [1.666, 7.994, 22.236], [9.543, 4.263, 19.758], [8.351, 4.494, 23.767], [2.237, 5.391, 16.494], [0.292, 4.489, 23.713], [9.538, 8.161, 19.914], [2.501, 7.858, 20.055], [0.228, 1.069, 18.638], [8.042, 2.596, 19.567], [1.783, 4.543, 20.078], [6.914, 7.989, 22.237], [6.458, 2.848, 18.071], [2.778, 2.746, 21.956], [9.14, 7.723, 16.707], [8.272, 6.459, 14.383], [2.98, 3.428, 14.499], [0.254, 2.736, 21.757], [3.078, 2.95, 19.536], [8.033, 6.24, 21.945], [6.053, 3.144, 14.344], [5.5, 2.752, 21.756], [6.916, 0.994, 22.238], [2.778, 9.744, 21.944], [6.597, 9.559, 19.471], [5.542, 0.995, 23.704], [1.932, 3.369, 16.218], [2.998, 9.844, 19.367], [8.352, 7.986, 23.765], [7.1, 4.553, 20.095], [8.028, 2.745, 21.951], [3.102, 7.997, 23.762], [3.687, 7.626, 16.118], [4.249, 2.745, 23.342], [7.066, 7.68, 20.173], [1.663, 0.993, 22.238], [5.204, 0.893, 15.525], [3.102, 0.992, 23.763], [8.197, 9.266, 18.198], [0.251, 9.745, 21.752], [5.543, 7.994, 23.708], [4.771, 9.376, 16.024], [8.897, 5.665, 16.288], [3.102, 4.497, 23.773], [4.251, 6.244, 23.341], [8.699, 6.261, 19.926], [5.501, 9.739, 21.749], [4.254, 1.241, 19.413], [6.734, 5.19, 16.169], [9.481, 1.262, 20.023], [0.258, 6.239, 21.758], [3.421, 10.201, 17.414], [0.292, 0.989, 23.711], [8.025, 9.741, 21.955], [3.919, 9.494, 14.194], [1.683, 9.702, 12.677], [9.32, 2.468, 15.983], [6.926, 0.974, 20.104], [7.402, 4.73, 12.556], [10.024, 8.542, 18.218], [5.014, 6.549, 18.226], [6.724, 8.986, 15.553], [10.015, 10.214, 17.12], [0.547, 2.05, 15.646], [3.584, 2.892, 17.358], [2.023, 7.034, 15.8], [4.708, 1.908, 12.46], [8.049, 1.038, 15.494], [6.579, 1.432, 14.376], [8.377, 9.48, 16.003], [9.298, 8.915, 14.496], [7.955, 5.826, 18.131], [0.144, 6.523, 15.025], [0.455, 4.654, 18.767], [8.609, 3.866, 15.105], [0.938, 9.602, 18.93], [4.32, 3.681, 13.365], [4.718, 8.749, 19.561], [1.876, 1.089, 20.041], [6.781, 4.984, 14.28]]}, "structure_after_r2SCAN": {"cell_angstrom": [10.5, 10.5, 29.0], "elements": "Si O Si O O Si Si O Si O O O O Si O Si O O O O Si O Si O O Si Si Si O O O O Si O O Si O O O Si O O O Si O Si O O O O O O O Si Si O O O O O O O Si Si Si O Si O O Si O O Hf Hf Hf Hf Hf O O O Hf Hf O Hf Hf O O O O O O Hf O O O O O O Hf Hf O Hf O O O O O O Hf O O O Hf O Hf O Hf Hf O O O O O Hf O Hf O O O O O Hf Hf O Hf Hf O O O O O O O O O O Ti O O W O O O O O W O O Ti Ti O O O Ti O O Ti O O Ti", "tags": "11110010100100000000010111100001010100101010001010110011000111111111001122212222211122112112121211111212111212122212112122121212122112212111212211111111111111111111111111", "positions_angstrom": [[6.864, 4.749, 8.957], [2.218, 1.586, 11.707], [1.058, 0.433, 11.791], [2.267, 7.582, 13.951], [0.617, 8.298, 5.719], [5.634, 7.336, 8.4], [3.96, 4.128, 10.051], [6.863, 6.361, 8.849], [9.657, 7.488, 14.006], [8.092, 10.269, 7.795], [0.619, 5.64, 5.855], [4.97, 8.053, 9.67], [3.835, 1.949, 5.229], [0.667, 4.243, 6.685], [4.625, 6.351, 7.574], [8.202, 0.136, 6.201], [4.425, 3.103, 7.47], [7.179, 9.641, 5.389], [0.771, 4.534, 8.283], [8.822, 2.155, 8.43], [4.677, 1.736, 8.309], [5.406, 4.373, 9.484], [8.435, 2.931, 7.063], [2.448, 8.745, 9.547], [1.238, 8.208, 16.87], [2.965, 8.838, 13.194], [3.77, 1.406, 11.293], [1.352, 7.004, 6.315], [7.817, 1.752, 6.078], [5.42, 7.312, 5.227], [9.778, 3.491, 6.363], [10.294, 8.213, 9.926], [3.579, 0.453, 5.872], [9.221, 2.984, 11.701], [2.006, 3.444, 6.252], [3.803, 8.872, 10.42], [9.753, 10.49, 5.72], [1.272, 7.04, 7.948], [3.687, 8.224, 11.877], [5.799, 8.831, 5.794], [4.147, 10.472, 10.609], [2.869, 7.014, 5.766], [0.798, 0.095, 10.232], [7.788, 0.97, 8.844], [6.238, 1.427, 8.633], [0.658, 9.84, 6.217], [7.769, 4.034, 10.022], [2.009, 0.063, 5.662], [1.238, 6.223, 10.495], [0.725, 9.852, 7.826], [8.186, 0.722, 10.387], [7.507, 1.162, 12.792], [3.978, 0.544, 7.45], [3.627, 3.347, 6.074], [10.359, 6.954, 10.987], [9.152, 2.421, 17.725], [5.976, 8.555, 7.387], [4.214, 4.76, 5.476], [7.401, 4.099, 7.586], [1.397, 3.014, 18.211], [10.245, 7.493, 12.488], [3.917, 2.324, 9.77], [8.51, 4.41, 11.381], [1.568, 5.756, 8.999], [8.733, 1.421, 11.785], [3.692, 4.233, 11.594], [0.912, 9.27, 9.335], [9.337, 5.721, 10.89], [4.566, 9.791, 5.311], [4.319, 6.324, 5.971], [10.103, 0.76, 12.368], [3.005, 5.03, 9.143], [6.997, 4.638, 22.16], [9.585, 2.884, 23.259], [4.334, 9.887, 23.252], [5.146, 1.614, 17.561], [9.587, 9.884, 23.256], [8.438, 1.138, 23.684], [5.588, 6.385, 21.676], [2.866, 6.386, 21.871], [1.751, 4.638, 22.163], [4.226, 6.859, 19.905], [4.42, 4.665, 19.475], [6.16, 5.067, 18.116], [9.584, 6.383, 23.258], [5.628, 4.64, 23.635], [5.136, 5.395, 13.724], [10.468, 4.472, 16.778], [0.378, 8.139, 23.625], [10.494, 6.569, 18.468], [6.02, 10.31, 17.643], [1.751, 8.138, 22.155], [9.621, 4.406, 19.682], [8.436, 4.638, 23.687], [2.295, 5.501, 16.477], [0.377, 4.633, 23.633], [9.652, 8.285, 19.848], [2.549, 7.987, 19.967], [0.3, 1.214, 18.561], [8.115, 2.737, 19.499], [1.861, 4.687, 19.998], [7.0, 8.132, 22.157], [6.535, 2.991, 18.006], [2.864, 2.889, 21.875], [9.205, 7.867, 16.623], [8.312, 6.595, 14.345], [3.068, 3.533, 14.453], [0.339, 2.88, 21.677], [3.146, 3.075, 19.482], [8.118, 6.383, 21.865], [6.117, 3.229, 14.27], [5.585, 2.895, 21.675], [7.001, 1.137, 22.157], [2.864, 9.888, 21.863], [6.662, 9.687, 19.416], [5.627, 1.139, 23.624], [2.012, 3.488, 16.17], [3.059, 9.963, 19.318], [8.438, 8.13, 23.684], [7.176, 4.707, 20.016], [8.113, 2.889, 21.87], [3.187, 8.141, 23.682], [3.739, 7.749, 16.07], [4.334, 2.889, 23.261], [7.17, 7.819, 20.088], [1.748, 1.137, 22.157], [5.244, 1.026, 15.498], [3.187, 1.136, 23.682], [8.274, 9.39, 18.13], [0.336, 9.888, 21.671], [5.628, 8.138, 23.628], [4.84, 9.494, 15.987], [8.965, 5.8, 16.237], [3.187, 4.64, 23.692], [4.336, 6.388, 23.261], [8.763, 6.394, 19.846], [5.587, 9.883, 21.668], [4.325, 1.368, 19.369], [6.764, 5.332, 16.096], [9.562, 1.405, 19.938], [0.343, 6.382, 21.678], [3.498, 10.311, 17.365], [0.378, 1.132, 23.631], [8.11, 9.884, 21.875], [3.977, 9.605, 14.149], [1.737, 9.749, 12.638], [9.405, 2.633, 15.929], [7.007, 1.112, 20.015], [7.499, 4.812, 12.524], [10.084, 8.685, 18.15], [5.097, 6.699, 18.165], [6.803, 9.198, 15.461], [10.066, 10.369, 17.032], [0.624, 2.194, 15.566], [3.663, 2.993, 17.293], [2.077, 7.142, 15.763], [4.748, 1.968, 12.404], [8.131, 1.203, 15.441], [6.641, 1.509, 14.368], [8.481, 9.625, 15.924], [9.385, 9.037, 14.41], [8.014, 5.954, 18.051], [0.203, 6.626, 14.983], [0.531, 4.8, 18.695], [8.656, 4.02, 15.052], [1.005, 9.749, 18.832], [4.397, 3.752, 13.317], [4.784, 8.87, 19.521], [1.94, 1.228, 19.961], [6.846, 5.08, 14.244]]}, "run_times": ["melt and quench of 2 cells with the learned potential PET-MAD, 64 runs (170 atoms): 3,708 to 6,446 s each on 4 vCPUs (AMD EPYC).", "r²SCAN relaxation, 128 runs (170 atoms): 111 to 1,023 s each on 16 vCPUs (AMD EPYC, Intel Xeon).", "HSE06 single point, 4 runs (170 atoms): 633 to 946 s each on 16 vCPUs (AMD EPYC, Intel Xeon)."]}